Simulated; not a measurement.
{"formula": "YAg2F6", "space_group": "C2/m", "property": "lattice thermal conductivity", "of": {"temperature_K": 300}, "method": {"name": "harmonic phonons by finite displacements in r²SCAN", "program": "Our DFT code for the forces and phonopy 4.13 for the interpolation, with our own scripts for the force constants and sums", "known_error": "In our tests of r²SCAN, 11 of 136 crystals with a measured structure had an imaginary mode, and in 7 crystals whose lowest mode was at 20i to 73i cm⁻¹, VASP's lay within 9 cm⁻¹ of it."}, "notes": ["Wavevectors q are in the reciprocal axes of the conventional cell.", "The remaining notes are on the crystal's structure and ground state.", "r²SCAN can choose the wrong magnetic order, or give one to a crystal that really has none."], "caution": "Some of these results are doubtful; see the notes after them.", "values": {"conductivity_W_per_m_K": null}, "structure": {"cell": {"a": 12.171, "b": 3.944, "c": 7.149, "beta": 124.89}, "sites": [["Ag", "4i", 0.1753, 0, 0.6305], ["Y", "2a", 0, 0, 0], ["F", "4i", 0.0237, 0, 0.7069], ["F", "4i", 0.2035, 0, 0.3305], ["F", "4i", 0.3864, 0, 0.9633]], "relaxed_in": "r²SCAN", "starting_structure": "a calculated one from the Alexandria database"}, "ground_state": {"method": "r²SCAN", "program": "our DFT code", "energy_above_hull_meV_per_atom": 95, "magnetic_order": "ferromagnetic", "kind_of_order_is_decided_in_this_method": false}, "notes_on_the_results": {"notes": ["No conductivity was calculated, since the Boltzmann equation needs every phonon to be real.", "There are imaginary modes at 2 of the 6 wavevectors that were calculated. The lowest calculated mode is 31i cm⁻¹ at the zone-boundary point q = (1, 0, 0). It has 70% of its kinetic energy on F, 15% on Y and 15% on Ag. F moves furthest. So the crystal would distort at 0 K, unless zero-point motion prevents it. Heat can make such a structure stable, which harmonic phonons can't show.", "The remaining notes are on the crystal's structure and ground state.", "The magnetic order is undecided, since the lowest states are too close to rank with confidence.", "The gap depends on the order: in r²SCAN and on the same k-points, another state, with opposed spins and no net moment, has a gap that is 0.09 eV wider.", "Without a U, the gap in r²SCAN of a compound with moments on an open d shell can be several times too narrow."]}, "run_times": {"this_property": ["Our DFT code, r²SCAN single point, 81 runs (spin-polarised): from 29 s (9 atoms, 384 k-points) to 1.9 min (18 atoms, 192 k-points) on 16 vCPUs (Intel Xeon), summing to 91 min.", "Our DFT code, PBEsol+U single point, 6 runs (9 atoms, spin-polarised): from 7 s (45 k-points, light settings) to 31 s (360 k-points) on 4 vCPUs (Intel Xeon), summing to 86 s.", "Our DFT code, PBEsol+U search for the lowest filling of the orbitals, 2 runs (9 atoms, 24 k-points, spin-polarised, light settings): 7 s each on 4 vCPUs (Intel Xeon).", "Our DFT code, PBEsol+U relaxation (9 atoms, 135 k-points, spin-polarised, 6 steps): 15 s on 16 vCPUs (Intel Xeon).", "Our DFT code, PBEsol+U single point with band energies (9 atoms, 288 k-points, bands at 256 k-points, spin-polarised): 23 s on 16 vCPUs (Intel Xeon).", "Our DFT code, PBEsol+U single point with band energies (9 atoms, 288 k-points, bands at 29 k-points, spin-polarised): 26 s on 4 vCPUs (Intel Xeon).", "Our DFT code, PBEsol+U DFPT permittivity and Born charges with their ground state (9 atoms, 288 k-points, further k-points of its own for the field's response, spin-polarised): 82 s on 16 vCPUs (Intel Xeon).", "phonopy, phonon spectrum and thermal properties from given force constants (9 atoms): 3 s on 4 vCPUs (AMD EPYC).", "phonopy, phonon density of states from given force constants (9 atoms): 2 s on 4 vCPUs (AMD EPYC).", "Together these used 25 vCPU-hours."]}}